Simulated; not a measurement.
{"formula": "YSc3Fe", "space_group": "Pm-3m", "property": "magnetic moments under pressure", "method": {"name": "r²SCAN, from cells of slightly less and more volume with the shape and atoms relaxed, at 0 K", "program": "dft", "known_error": "In our tests of r²SCAN on three strongly magnetic metals, the net moment's fall with pressure was within 12% of the measured one in two of them, but three times too small in YFe₂, and in 29 crystals whose d ln m/d ln V was 1 or more, another meta-GGA found no magnetic order in half, and typically differed by a factor of two in the rest."}, "notes": ["The remaining notes are on the crystal's structure and ground state.", "r²SCAN puts the magnetic metals Cr, Fe and Co too low in energy beside many of their compounds, so one that has been made can seem unstable, most of all where that element is among its competing phases.", "r²SCAN can give a metal moments that are too large, or that the real one lacks, and can choose the wrong order."], "structure": {"cell": {"a": 4.942}, "sites": [["Y", "1a", 0, 0, 0], ["Sc", "3c", 0, 0.5, 0.5], ["Fe", "1b", 0.5, 0.5, 0.5]], "relaxed_in": "r²SCAN", "starting_structure": "a calculated one from the Alexandria database"}, "values": {"log_moment_slope_with_log_volume": 6.6, "hydrostatic_bulk_modulus_GPa": 55.3}, "ground_state": {"method": "r²SCAN", "program": "dft", "energy_above_hull_meV_per_atom": 168, "magnetic_order": "ferrimagnetic"}, "notes_on_the_results": {"notes": ["With 2% less and more volume (steps of 0.02 in ln V), and the shape and atoms relaxed, in the same magnetic order, the pressure changes by +1.15 and −1.06 GPa, which is a bulk modulus of 55.3 GPa.", "The integral of the spin density's size, which is 0.46 μB per atom, changes by −13.48% when squeezed and by +12.92% when stretched, so d ln m/d ln V is 6.60. The net moment changes by −0.046 and +0.052 μB per formula unit."]}, "run_times": {"this_property": ["r²SCAN relaxation in a fixed cell, 3 runs (5 atoms, 686 k-points, spin-polarised, 1 step): 7 to 15 s each on 16 vCPUs (Intel Xeon), summing to 31 s."]}}